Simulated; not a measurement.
{"formula": "Ir3Ge2P2", "space_group": "P2_1/c", "property": "electric field gradients and quadrupole couplings", "method": {"name": "r²SCAN", "program": "dft", "known_error": "These runs use's own PAW data, which differ from the ground state's."}, "notes": ["The gradients are for atoms at rest. Vzz is the tensor's principal value of largest size. A coupling is the size of eQVzz/h, for the isotope's tabulated quadrupole moment Q (Stone, IAEA, INDC(NDS)-0833, 2021). A site's number counts its element's sites in the structure's order.", "Spin–orbit coupling is left out, which can move the gradients at and beside Ir. In our tests it moved some heavy elements' by next to nothing, and Bi's in Bi₂Se₃ by over half."], "caution": "Some of these results are doubtful; see the notes after them.", "structure": {"cell": {"a": 6.33, "b": 6.326, "c": 6.271, "beta": 112.39}, "sites": [["Ir", "2a", 0, 0, 0], ["Ir", "4e", 0.3102, 0.0152, 0.7858], ["Ge", "4e", 0.1258, 0.6478, 0.8994], ["P", "4e", 0.36, 0.1629, 0.1535]], "relaxed_in": "r²SCAN", "starting_structure": "a calculated one from the Alexandria database"}, "values": {"sites": {"Ir1": {"Vzz_1e21_V_per_m2": 13.0, "asymmetry": 0.75, "Vzz_axis": "at 83° to its shortest bond (to P)", "isotope": "191Ir", "quadrupole_coupling_size_MHz": 256, "highest_NQR_line_MHz": 140}, "Ir2": {"Vzz_1e21_V_per_m2": 7.69, "asymmetry": 0.43, "Vzz_axis": "at 21° to its shortest bond (to P)", "isotope": "191Ir", "quadrupole_coupling_size_MHz": 152, "highest_NQR_line_MHz": 78.2}, "Ge": {"Vzz_1e21_V_per_m2": 13.8, "asymmetry": 0.73, "isotope": "73Ge", "quadrupole_coupling_size_MHz": 65.4, "highest_NQR_line_MHz": 10.4}, "P": {"Vzz_1e21_V_per_m2": 6.84, "asymmetry": 0.42}}}, "ground_state": {"method": "r²SCAN", "program": "dft", "energy_above_hull_meV_per_atom": 96, "magnetic_order": "none"}, "notes_on_the_results": {"notes": ["By Löwdin's projections in the DFT code, Ir1's d orbitals hold 8.06 electrons, and dxy + dx²−y² − (dxz + dyz)/2 − dz² is −0.21, with z along the axis of Vzz; Ir2's d orbitals hold 7.98 electrons, and dxy + dx²−y² − (dxz + dyz)/2 − dz² is −0.01, with z along the axis of Vzz. These counts move charge from anions to cations, so they compare only between sites with like neighbours, and to about 0.03 electron. A positive imbalance makes Vzz more positive, but uneven p orbitals, which aren't counted, often outweigh it.", "The gradient at Ir1 and Ir2 is less sure than the known error says.", "At Ge and P, a coarser mesh of k-points may change the gradient by up to a quarter, or by 0.04 × 10²¹ V/m² where it is small."]}, "run_times": {"this_property": ["r²SCAN single point with electric field gradients (14 atoms, 810 k-points): 43 s on 16 vCPUs (Intel Xeon).", "r²SCAN single point with electric field gradients on a coarser k-mesh as a check (14 atoms, 392 k-points): 88 s on 4 vCPUs (Intel Xeon).", "r²SCAN single point (14 atoms, 392 k-points): 52 s on 16 vCPUs (Intel Xeon).", "Together these used 31 vCPU-minutes."]}}